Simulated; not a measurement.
{"formula": "KTiF4", "space_group": "Pnma", "property": "orbital make-up of the electronic states", "method": {"name": "r²SCAN+U (U = 1.4 eV on Ti), with Löwdin's projections of the states", "program": "our DFT code", "known_error": "In our tests on eleven compounds of Cr to Ni, VASP's U, which acts on other orbitals than our DFT code's, gave the d states 1 to 9 points more of the valence edge, in one made the lowest empty state another band's, and moved the d states' centre up by up to 0.4 eV and the anion's p down by up to 0.6 in the five where those were compared, while another choice of orbitals often changes a share by 10 to 60% of itself."}, "notes": ["Our DFT code projects the states on free atoms' orbitals, made orthogonal by Löwdin's method, and our own script averages over energy, so counts and shares are approximate.", "A shell's centre is the mean energy of the middle 80% of its filled states, over all its element's atoms, and its marks are the means around their 10% and 90% points. Its count includes its share of the bonds, so a formally empty shell has one too.", "What a shell has below the lowest energy that is counted, as in the 2s bands of N, O and F, is left out, so its count can be short.", "Energies are from the valence-band top, and states are counted down to −12 eV, or −17 for K 3p. A shell may have gaps between its marks, so its centre is a mean and needn't be a level. Weight in a distant band can pull a mark far out, and the centre too.", "The U lowers the filled states of the shell that it acts on and raises the empty ones, so these figures depend on its size.", "The shares of the highest filled and the lowest empty state are means over any states that are degenerate with them. Those within 0.3 eV can differ, since a flatter band nearby can outweigh that state.", "The rest of the states lies in shells that aren't named, such as most elements' outer s, or in no orbital, as between the atoms. Most metals' empty p shells aren't projected on, so their neighbours' counts and shares take in part of that weight.", "The remaining notes are on the crystal's structure and ground state.", "In our tests on five chlorides and bromides, the gap in r²SCAN with a U was up to 1.5 eV too narrow. We have tested no fluoride, whose gap may be several eV too narrow.", "r²SCAN+U can choose the wrong magnetic order, or give one to a crystal that really has none.", "A U can give moments to a compound with one d electron that really has none, as it does the metal SrVO₃, and VO₂, whose ions really pair."], "caution": "The crystal's structure or ground state is in some doubt; see the notes after the results.", "structure": {"cell": {"a": 12.112, "b": 7.733, "c": 7.941}, "sites": [["K", "4c", 0.0102, 0.25, 0.1227], ["K", "4c", 0.0317, 0.25, 0.625], ["Ti", "8d", 0.2463, 0.5012, 0.3733], ["F", "4c", 0.2854, 0.25, 0.3259], ["F", "4c", 0.2965, 0.25, 0.9203], ["F", "8d", 0.0929, 0.0491, 0.3602], ["F", "8d", 0.1008, 0.0526, 0.8886], ["F", "8d", 0.2434, 0.0541, 0.6233]], "relaxed_in": "r²SCAN+U (U = 1.4 eV on Ti)", "starting_structure": "a calculated one from the Materials Project"}, "values": {"filled_shells": {"K 3p": {"electrons_per_atom": 6.0, "centre_eV": -13.25, "lower_mark_eV": -13.4, "upper_mark_eV": -13.1}, "Ti 3d": {"electrons_per_atom": 1.9, "centre_eV": -3.51, "lower_mark_eV": -6.8, "upper_mark_eV": 0.0}, "F 2p": {"electrons_per_atom": 5.6, "centre_eV": -5.55, "lower_mark_eV": -6.7, "upper_mark_eV": -4.7}}, "shares_within_0.3_eV_of_the_valence_band_top_percent": {"Ti 3d": 86, "F 2p": 12, "the rest": 2}, "shares_within_0.3_eV_of_the_conduction_band_bottom_percent": {"Ti 3d": 89, "F 2p": 9, "the rest": 2}, "shares_of_the_highest_filled_state_percent": {"Ti 3d": 86, "F 2p": 14, "the rest": 1}, "shares_of_the_lowest_empty_state_percent": {"Ti 3d": 91, "F 2p": 8, "the rest": 1}}, "ground_state": {"method": "r²SCAN+U", "program": "our DFT code", "energy_above_hull_meV_per_atom": 0, "magnetic_order": "antiferromagnetic"}, "notes_on_the_results": {"notes": ["The highest energy at which K 3p holds most of the states is −13.10 eV, and the next band begins 5.70 eV above that.", "The remaining notes are on the crystal's structure and ground state.", "In rougher runs, whose k-points may differ, another magnetic order lies only 1.8 meV per Ti above the one that is given, and has a gap in r²SCAN+U that is about 0.3 eV narrower.", "The electrons with a U may settle in several states, and this is the lowest that a search found in this cell."]}, "run_times": {"this_property": ["Our DFT code, r²SCAN+U single point with density of states (48 atoms, 48 k-points, 245-point k-mesh for the density of states, spin-polarised): 11 min on 16 vCPUs (AMD EPYC)."]}}